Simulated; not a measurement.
{"formula": "TiNiSn", "space_group": "F-43m", "property": "sound speeds, the Debye temperature, and rough estimates of the thermal conductivity", "method": {"name": "Christoffel's equation for sound, starting from the crystal as relaxed in revPBE", "program": "dft", "run_in": "revPBE", "by_quantity": ["Debye temperature, longitudinal speed of sound, transverse speed of sound: revPBE, from the elastic constants"], "in_general": "The elastic constants, from strained cells in the ground state's own method, give the speeds and the Debye temperature. Cahill's model gives the conductivity of a glass, and Slack's formula a rough one for the crystal, with no scattering calculated and the anharmonicity guessed from Poisson's ratio. In our test on 51 measured crystals, with r²SCAN's elastic constants, Slack's was typically off by a factor of 2.6, either way. The ground state's own program gives the stresses. Our own scripts fit the elastic constants to them, and apply the published formulas."}, "structure": {"cell": {"a": 5.986}, "sites": [["Ti", "4a", 0, 0, 0], ["Ni", "4c", 0.25, 0.25, 0.25], ["Sn", "4b", 0.5, 0.5, 0.5]], "relaxed_in": "revPBE", "starting_structure": "a calculated one from the Materials Project"}, "values": {"longitudinal_sound_speed_of_a_polycrystal_in_km/s": 5.43, "shear_sound_speed_of_a_polycrystal_in_km/s": 3.07, "Debye_mean_of_the_sound_speeds_in_km/s": 3.41, "highest_sound_speed_in_any_direction_in_km/s": 5.49, "lowest_sound_speed_in_any_direction_in_km/s": 3.02, "acoustic_impedance_of_a_polycrystal_in_MRayl": 37.9, "Debye_temperature_from_the_elastic_constants_in_K": 388, "least_lattice_thermal_conductivity_at_300_K_by_Cahill's_model_in_W/(m_K)": 0.85, "lattice_thermal_conductivity_at_300_K_by_Slack's_formula_in_W/(m_K)": 23.5}, "notes_on_the_results": {"notes": ["Sound, from the elastic constants by the DFT code's revPBE: in a polycrystal 5.43 km/s lengthwise and 3.07 in shear, from a bulk modulus of 118 GPa, a shear modulus of 65.6 GPa and a density of 6.97 g/cm³. Its acoustic impedance is 37.9 MRayl.", "The three waves' speeds in km/s are 5.49, 3.02 and 3.02 along a. Over all directions they range from 3.02 to 5.49.", "Debye temperature: 388 K, from a mean speed of 3.41 km/s, which is over the single crystal's directions and weights the slowest waves most.", "Cahill's model gives 0.85 W/(m K) at 300 K for the conductivity that its lattice would have as a glass, which is roughly the least that it could have.", "Slack's formula gives 23 W/(m K) at 300 K, for 3 atoms in the primitive cell and a Grüneisen parameter of 1.58, which is only guessed from Poisson's ratio, 0.27. No scattering of phonons was calculated."]}, "run_times": {"this_calculation": ["revPBE relaxation in a fixed cell for the elastic constants, 2 runs (3 atoms, 18×18×18 k-mesh, 5 steps): 32 to 54 s each on 16 vCPUs."]}}